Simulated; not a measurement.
{"fragment": "Al(C2H5)Cl", "formula": "AlC2H5Cl", "face": "RuAl(110)", "about": "Part of a network of reactions for the thermal atomic layer deposition of RuAl on itself. The slab was cut from the crystal at rev-vdW-DF2's lattice (a = 2.993 Å), and is 6.3 Å thick, with its lowest 50% of atoms held and Al and Ru outermost. In rev-vdW-DF2 its surface energy is 42% above that of the lowest face that was tried, (100), at chemical potentials midway between those of the film's equilibria with its two neighbouring solids. In rev-vdW-DF2's tests of this slab with Cl, CO and an adatom, a finer k-mesh than the energies' moved an energy of adsorption by up to 0.007 eV (0.4%), a wider cell (where the site was the same) by 0.01 eV (0.6%), and more held layers by 0.05 eV (2.7%), where the percentages are of those energies' mean size. The clean slab has no moment in rev-vdW-DF2, but r²SCAN+rVV10 has a magnetic state that is 1 meV an atom lower, which isn't used.", "method": "Plane-wave PAW DFT. rev-vdW-DF2 made the structures and vibrations, from starts that learned potentials proposed, and r²SCAN+rVV10, optB88-vdW and RPBE are single points on those structures. optB88-vdW is close kin to rev-vdW-DF2, so their agreement shows little, and RPBE has no dispersion, so it binds large fragments too weakly. A star marks what is adsorbed. Each fragment is alone in its cell on a clean face, where a film that grows is crowded and rough. Energies are electronic, with no zero-point energy unless they say so. The slab is Al32Ru32, with its lowest 32 atoms held, in a cell of 1.01 nm² by 25 Å, with a dipole correction. Its k-mesh is 2×2 shifted for structures and 3×3 for energies, which are extrapolated from a Gaussian smearing of 0.2 eV. Each energy had a search for lower electronic states. rev-vdW-DF2's also tested for a magnet, and the other methods have spin only where it found one. Free molecules and solids were relaxed in rev-vdW-DF2 too, in cells and meshes of their own, and each method has one cutoff for them and the slab. Atoms count as bonded within 1.22 times the sum of their covalent radii plus 0.1 Å, and hollows of different stacking aren't told apart. Wavenumbers are with the slab held still, so by the reduced mass the stretch of a bond to one of its atoms is too low, by up to about half where that atom is much the lighter.", "search": "The learned potential PET-MAD relaxed 112 starts, which were made by docking it at random sites. It then tried 64 changes to the lowest. Another learned potential relaxed 144 more starts. DFT relaxed 5 of the proposed structures.", "known_errors": ["Against 9 binding energies of H, O and small molecules on Ru, Rh and Ir, derived from measurements, the mean absolute error was 0.33 eV (29% of the mean size) in rev-vdW-DF2, 0.49 (43%) in r²SCAN+rVV10, 0.33 (29%) in optB88-vdW and 0.29 (25%) in RPBE. In rev-vdW-DF2, all of them were too strong. RPBE's error is mostly that of NH₃ and two alkanes, which it binds too weakly or not at all. In rev-vdW-DF2, 7 differences between them of over 0.2 eV (0.61 on average) were 25% off, and 100% had the right sign. So rev-vdW-DF2 missed our pass mark (0.2 eV and 25%, with differences under 50% off and 85% right in sign). Trends between faces are barely tested. No measured case had a halogen, a precursor or a large ligand, or was on Mo or a compound.", "In all 26 whole reactions that were checked against tabulated enthalpies (of metal halides, carbonyls and RuO₄), all four methods put the way from the gaseous precursor to the film too far uphill, by a mean 1.6 to 1.9 eV a molecule (47% to 57% of the mean size). Their spread doesn't show this error, and how it's shared among the steps is unknown.", "A random 75 early fragments were searched again, about three times as hard and from another seed. In rev-vdW-DF2 that found a state over 0.1 eV lower (3% of a mean formation energy) in 6 of them, by at most 0.8 eV. The larger ones among them had had about 50 to 65 starts on PET-MAD, where later ones have 112."], "first_starts_that_became_something_else_on_PET-MAD": {"Al(C2H5)* + Cl*": 29, "AlCl* + C2H5*": 7}, "formation_energy_eV": {"reaction": "Al(solid) + 2 CH4(g) + HCl(g) → Al(C2H5)Cl* + 2 H2(g)", "rev-vdW-DF2": -1.6, "r²SCAN+rVV10": -1.68, "optB88-vdW": -1.76, "RPBE": -0.46, "range": "1.30 eV, 95% of their mean size (0.16 eV without RPBE)", "signs": "agree"}, "in_rev-vdW-DF2": {"bonded": "Al to 1 Al and 2 Ru; Cl to 1 Ru", "bonds_to_the_slab_Å": {"Al1–Ru(s)": [2.44, 2.73], "Al1–Al(s)": [2.74], "Cl9–Ru(s)": [2.58]}, "own_bonds_Å": {"Al1–C2": 2.0, "C2–H3": 1.1, "C2–H4": 1.1, "C2–C5": 1.52, "C5–H6": 1.1, "C5–H7": 1.1, "C5–H8": 1.13, "Al1–Cl9": 2.26}, "bader_charge_e": 0.48, "bader_charges_e": {"Al1": 1.87, "C2": -0.63, "H3": 0.0, "H4": 0.0, "C5": 0.02, "H6": 0.01, "H7": -0.01, "H8": -0.05, "Cl9": -0.74}, "work_function_eV": {"clean": 4.91, "with_it": 4.67}, "d_band_centre_of_the_bonded_atoms_when_clean_eV": -0.83, "largest_move_of_a_slab_atom_Å": 0.17, "wavenumbers_cm-1": "52 60 74 114 126 155 161 234 245 291 378 552 574 888 917 991 1116 1202 1308 1367 1382 1420 2571 2916 2944 2962 2994", "poses_and_their_eV_above_it_on_the_structures_mesh": [["Al to 1 Al and 2 Ru; Cl to 1 Ru", 0.0], ["Al to 2 Al and 2 Ru; Cl to 1 Ru", 0.02]], "structure_Å": "Al1 0.00 0.00 2.05; C2 1.31 -0.52 3.46; H3 1.01 -1.55 3.73; H4 1.12 0.11 4.35; C5 2.79 -0.47 3.11; H6 3.43 -0.96 3.86; H7 3.16 0.56 2.98; H8 3.01 -1.02 2.14; Cl9 -1.95 -0.97 2.64; Al(s) 1.15 -1.23 -0.11; Ru(s) -1.44 -1.28 0.12; Ru(s) 0.34 1.28 -0.01"}, "run_times": ["a search for a fragment's poses with the learned potential PET-MAD (73 atoms): 712 s on 16 vCPUs (Intel Xeon).", "relaxations with a learned potential, and not DFT (73 atoms): 26 s on one shared H100.", "rev-vdW-DF2 relaxation of a slab, 6 runs (64 to 73 atoms): 22 to 850 s each on 16 vCPUs (AMD EPYC, Intel Xeon).", "rev-vdW-DF2 single point on a slab, with a search for lower electronic states, 4 runs (64 to 73 atoms): 15 to 615 s each on 16 vCPUs (AMD EPYC, Intel Xeon).", "r²SCAN+rVV10 single point on a slab, with a search for lower electronic states, 2 runs (64 to 73 atoms): 99 to 202 s each on 16 vCPUs (AMD EPYC, Intel Xeon).", "optB88-vdW single point on a slab, with a search for lower electronic states, 2 runs (64 to 73 atoms): 29 to 114 s each on 16 vCPUs (AMD EPYC, Intel Xeon).", "RPBE single point on a slab, with a search for lower electronic states, 2 runs (64 to 73 atoms): 24 to 61 s each on 16 vCPUs (AMD EPYC, Intel Xeon).", "rev-vdW-DF2 force constants of an adsorbate by finite differences in the DFT code, 2 runs (73 atoms): 435 to 443 s each on 16 vCPUs (AMD EPYC)."]}